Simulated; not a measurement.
{"material": "amorphous SiO₂/largely crystalline HfO₂ with an oxide layer of 75% Th and 25% Ge", "family": "dipole layers between amorphous silica and largely crystalline hafnia", "design": {"dopant": "Ge", "codopant": "Th", "share": 75}, "added_cations_1e14_per_cm2": {"Ge": 1.81, "Th": 5.44}, "method": "Learned potentials made this structure. NEP89 quenched the two films, and PET-MAD relaxed them, and then, with every mass set to 25 u, melted the middle of the stack at 5000 K, held it at 3200 K for 4.5 ps, cooled it to 1400 K in 9 ps and then to 100 K, and relaxed it. r²SCAN at 500 eV (PAW, Γ point, dipole correction) then relaxed it for up to 12 steps, towards 0.12 eV/Å. Atoms tagged 0 stayed where the potentials put them, and those tagged 2 moved as one body. The undoped stacks' and crystalline oxides' values were calculated beforehand in the DFT code, with the same PAW files. A threshold shift is the vacuum step of a blank, which is the same stack with a layer of HfO₂, less this stack's.", "check_against_measurements": "This method missed its check: for six elements, differences between mean shifts were 0.32 V off, where 0.25 was allowed and predicting no change gives 0.44. That supports a large change's direction, and not its size. The other quantities are unchecked. No measured shift was compared for Ge. No measured shift was compared for Th.", "limits": "There is no silicon channel, gate metal or fixed charge, and the layer was put at the interface by hand. The potentials have no explicit long-range electrostatics. PET-MAD's energies favour large dipoles more than r²SCAN's do, so it probably exaggerates differences between layers. The slab's free faces can set its gap. The melt's height is fixed by an assumed volume for each oxide, which the added thickness mostly repeats.", "note": "This is one small glass. Its step scatters from glass to glass by 0.6 to 1.2 V, depending on the layer, so only the mean of many is a prediction. A state's shares are as the DFT code divides it among the atoms, and another division would give other shares.", "zero_of_the_shifts": "The blank only adds HfO₂ to HfO₂, which should shift nothing, yet its vacuum step lies 0.26 ± 0.05 V from that of the stack with no layer, for an unknown cause. So the zero of these shifts is unsure by about that much, and those from the blank were mostly more negative than the measured ones.", "threshold_shift_of_all_cells_V": {"mean": -0.305, "standard_error": 0.062, "cells": 126, "mean_from_the_stack_with_no_layer": -0.036}, "r2SCAN": {"vacuum_step_hafnia_less_silica_eV": -1.631, "slab_gap_eV": 3.691, "highest_filled_state_shares": {"O": 0.94, "Si": 0.06, "Hf": 0.0, "Ge": 0.0, "Th": 0.0}, "lowest_empty_state_shares": {"O": 0.49, "Si": 0.0, "Hf": 0.31, "Ge": 0.19, "Th": 0.02}, "threshold_shift_V": 0.111, "largest_force_left_eV_per_angstrom": 0.08, "dopants": {"Ge": {"effective_coordination_number": 4.41, "oxygen_bond_angstrom": 1.798, "share_of_its_oxygens_on_Si": 0.0, "share_of_its_oxygens_on_Hf": 0.75}, "Th": {"effective_coordination_number": 5.89, "oxygen_bond_angstrom": 2.343, "share_of_its_oxygens_on_Si": 0.5, "share_of_its_oxygens_on_Hf": 0.38}}, "Si_O_Si_bridges": 41, "oxygens_on_one_Si": 13, "O_O_bonds": 0}, "structure_from_the_learned_potentials": {"cell_angstrom": [10.5, 10.5, 30.0], "elements": "O Si O Si O O O Si O O Si Si O O Si Si O Si O Si O O O O O O Si O O Si Si O Si O O O O O O O O O Si O Si Si Si Si O O O O O O O O Si Si O O O O Si Si O O Si O O O O Si O O Hf O Hf O O O O O O O Hf Hf O Hf O O O O O O O O O O O Hf O Hf O O O Hf Hf O Hf O Hf O O O O Hf O O O O O Hf Hf Hf O Hf O Hf O O O O O Hf Hf O Hf Hf Hf O Hf O Hf O Ge O Th Th O O O O Ge O O Th O Th O O O Th O O O Th O O", "tags": "100110101110011100010110001110011100100000011001011110001000101100111110121121111111111222122111222222212111222122212121222111112221211222211122111111111111111111111111", "positions_angstrom": [[5.715, 10.188, 14.763], [8.084, 5.656, 6.849], [2.458, 1.23, 8.046], [0.877, 2.035, 13.701], [4.294, 6.406, 10.225], [4.621, 7.228, 5.754], [2.552, 2.771, 10.091], [8.967, 0.831, 7.434], [4.425, 7.832, 12.637], [6.121, 8.198, 10.751], [2.646, 3.345, 11.599], [7.81, 8.662, 7.051], [7.625, 8.585, 8.684], [8.416, 6.564, 11.021], [1.631, 6.046, 12.27], [6.711, 9.304, 9.801], [8.011, 5.58, 8.478], [2.859, 3.557, 6.016], [8.404, 7.239, 6.522], [7.77, 6.151, 12.486], [5.014, 1.647, 7.492], [0.52, 0.447, 13.883], [8.295, 4.605, 12.775], [6.356, 9.006, 6.419], [0.539, 3.223, 8.214], [4.599, 8.04, 8.218], [5.879, 1.165, 14.107], [9.479, 4.292, 10.47], [6.132, 5.949, 12.14], [5.016, 5.669, 6.168], [3.93, 6.607, 8.644], [8.258, 2.248, 11.522], [1.252, 7.361, 9.532], [1.621, 4.601, 11.537], [9.648, 1.973, 6.485], [4.716, 5.544, 7.746], [10.12, 2.936, 13.072], [10.43, 6.488, 9.202], [6.643, 5.344, 6.084], [5.637, 10.237, 9.008], [2.336, 6.854, 8.402], [2.965, 3.714, 7.628], [6.07, 1.26, 8.639], [6.032, 1.202, 12.511], [5.161, 7.11, 11.428], [10.417, 3.417, 6.695], [4.815, 8.59, 6.688], [1.204, 9.775, 14.781], [9.85, 0.458, 8.728], [0.764, 0.649, 11.023], [0.211, 8.892, 15.705], [2.157, 2.313, 12.761], [1.765, 7.145, 11.048], [3.967, 4.629, 5.422], [7.546, 1.38, 7.992], [0.984, 8.976, 9.294], [6.978, 1.355, 11.223], [3.644, 0.997, 6.904], [3.87, 9.921, 6.473], [9.304, 4.615, 6.465], [1.947, 8.559, 13.967], [1.226, 3.705, 5.713], [9.072, 5.739, 9.768], [9.136, 3.539, 11.877], [8.76, 9.914, 6.646], [3.258, 1.998, 5.657], [0.436, 10.403, 9.748], [7.514, 10.396, 10.719], [6.099, 2.062, 10.039], [6.821, 4.428, 14.949], [6.249, 2.626, 19.063], [2.073, 2.758, 8.58], [1.441, 7.88, 20.91], [3.149, 9.208, 22.757], [8.231, 3.432, 18.835], [1.633, 5.428, 20.348], [1.397, 8.094, 23.042], [2.762, 2.636, 18.752], [1.519, 4.805, 17.508], [7.178, 7.36, 18.619], [1.39, 0.072, 20.7], [6.943, 4.819, 19.833], [4.669, 2.729, 20.917], [4.118, 3.79, 12.033], [6.608, 1.057, 20.423], [3.305, 6.622, 20.42], [10.29, 7.729, 18.853], [10.148, 0.181, 24.145], [8.396, 4.279, 24.571], [4.895, 4.278, 24.578], [8.082, 9.164, 16.858], [8.399, 1.473, 24.52], [1.399, 9.533, 24.569], [5.0, 7.924, 20.768], [5.371, 6.529, 15.111], [3.847, 4.105, 16.141], [10.147, 9.209, 22.756], [8.396, 9.531, 24.571], [4.897, 6.721, 24.521], [3.149, 5.428, 24.147], [10.144, 1.431, 22.56], [3.149, 0.178, 24.148], [1.394, 6.723, 24.514], [8.338, 10.401, 20.56], [1.393, 1.474, 24.517], [10.036, 1.098, 20.422], [10.299, 6.526, 20.448], [4.74, 0.202, 20.358], [6.647, 0.179, 24.147], [3.15, 3.959, 22.756], [8.396, 2.843, 23.045], [8.455, 7.611, 20.86], [6.643, 3.96, 22.758], [3.149, 1.432, 22.565], [4.898, 9.53, 24.574], [1.076, 3.816, 19.229], [6.642, 6.682, 22.565], [7.293, 1.535, 14.866], [6.645, 9.21, 22.755], [1.341, 2.618, 20.925], [10.147, 6.681, 22.561], [8.396, 8.094, 23.045], [6.646, 5.428, 24.149], [6.902, 0.286, 16.642], [8.326, 2.448, 20.816], [1.358, 9.153, 19.249], [4.126, 5.255, 18.71], [8.476, 8.99, 18.874], [1.4, 4.281, 24.571], [3.148, 6.682, 22.563], [4.901, 1.472, 24.523], [9.706, 4.84, 19.609], [8.398, 6.72, 24.515], [3.013, 1.336, 20.342], [6.611, 6.709, 20.432], [10.148, 3.957, 22.756], [4.897, 8.092, 23.046], [1.399, 2.843, 23.044], [10.148, 5.429, 24.144], [3.12, 8.007, 18.916], [4.618, 9.515, 18.523], [5.237, 8.616, 16.894], [4.896, 2.842, 23.048], [6.646, 1.434, 22.563], [5.294, 4.038, 19.842], [2.854, 6.808, 16.282], [0.746, 6.759, 15.122], [8.624, 3.398, 15.458], [0.238, 6.318, 13.028], [8.046, 1.89, 17.285], [2.698, 5.928, 13.534], [1.102, 2.577, 15.223], [3.161, 5.338, 17.173], [7.933, 4.61, 17.29], [2.789, 0.03, 18.545], [3.132, 1.856, 16.507], [9.416, 5.623, 15.598], [7.379, 6.683, 16.065], [2.502, 10.394, 15.592], [6.684, 10.202, 18.766], [4.695, 2.162, 14.597], [4.76, 4.59, 13.981], [7.886, 7.05, 13.806], [4.957, 0.75, 17.228], [10.13, 2.443, 18.866], [4.147, 8.385, 14.795], [10.173, 10.236, 18.836], [4.87, 5.392, 20.966]]}, "structure_after_r2SCAN": {"cell_angstrom": [10.5, 10.5, 30.0], "elements": "O Si O Si O O O Si O O Si Si O O Si Si O Si O Si O O O O O O Si O O Si Si O Si O O O O O O O O O Si O Si Si Si Si O O O O O O O O Si Si O O O O Si Si O O Si O O O O Si O O Hf O Hf O O O O O O O Hf Hf O Hf O O O O O O O O O O O Hf O Hf O O O Hf Hf O Hf O Hf O O O O Hf O O O O O Hf Hf Hf O Hf O Hf O O O O O Hf Hf O Hf Hf Hf O Hf O Hf O Ge O Th Th O O O O Ge O O Th O Th O O O Th O O O Th O O", "tags": "100110101110011100010110001110011100100000011001011110001000101100111110121121111111111222122111222222212111222122212121222111112221211222211122111111111111111111111111", "positions_angstrom": [[5.36, 10.512, 14.679], [8.084, 5.656, 6.849], [2.458, 1.23, 8.046], [0.699, 2.153, 13.615], [4.285, 6.412, 10.209], [4.621, 7.228, 5.754], [2.518, 2.766, 10.094], [8.967, 0.831, 7.434], [4.273, 7.734, 12.622], [6.058, 8.291, 10.787], [2.544, 3.404, 11.575], [7.81, 8.662, 7.051], [7.625, 8.585, 8.684], [8.376, 6.659, 10.949], [1.436, 6.062, 12.191], [6.72, 9.333, 9.807], [8.011, 5.58, 8.478], [2.859, 3.557, 6.016], [8.404, 7.239, 6.522], [7.73, 6.283, 12.418], [5.014, 1.647, 7.492], [0.22, 0.611, 13.818], [8.22, 4.735, 12.741], [6.356, 9.006, 6.419], [0.539, 3.223, 8.214], [4.599, 8.04, 8.218], [5.592, 1.452, 13.959], [9.367, 4.318, 10.42], [6.109, 6.026, 12.077], [5.016, 5.669, 6.168], [3.93, 6.607, 8.644], [8.081, 2.345, 11.616], [1.246, 7.37, 9.509], [1.47, 4.621, 11.455], [9.648, 1.973, 6.485], [4.716, 5.544, 7.746], [10.014, 3.081, 12.981], [10.43, 6.488, 9.202], [6.643, 5.344, 6.084], [5.637, 10.237, 9.008], [2.336, 6.854, 8.402], [2.965, 3.714, 7.628], [6.07, 1.26, 8.639], [5.78, 1.272, 12.379], [5.106, 7.16, 11.398], [10.417, 3.417, 6.695], [4.815, 8.59, 6.688], [0.941, 9.941, 14.689], [9.85, 0.458, 8.728], [0.748, 0.642, 11.027], [-0.02, 9.059, 15.647], [2.032, 2.371, 12.735], [1.742, 7.168, 11.025], [3.967, 4.629, 5.422], [7.546, 1.38, 7.992], [0.984, 8.976, 9.294], [6.867, 1.413, 11.204], [3.644, 0.997, 6.904], [3.87, 9.921, 6.473], [9.304, 4.615, 6.465], [1.67, 8.748, 13.833], [1.226, 3.705, 5.713], [9.046, 5.788, 9.745], [8.998, 3.634, 11.835], [8.76, 9.914, 6.646], [3.258, 1.998, 5.657], [0.425, 10.396, 9.753], [7.475, 10.465, 10.731], [6.065, 2.129, 9.982], [6.606, 4.726, 14.746], [5.758, 3.108, 18.906], [2.073, 2.758, 8.58], [0.945, 8.38, 20.677], [2.644, 9.742, 22.501], [7.742, 3.898, 18.651], [1.153, 5.92, 20.067], [0.892, 8.628, 22.786], [2.27, 3.106, 18.498], [1.121, 5.292, 17.218], [6.835, 7.732, 18.383], [0.916, 0.57, 20.471], [6.474, 5.294, 19.664], [4.084, 3.302, 20.692], [3.981, 3.946, 11.995], [6.171, 1.508, 20.195], [2.803, 7.095, 20.173], [9.828, 8.191, 18.634], [9.643, 0.715, 23.889], [7.891, 4.813, 24.315], [4.39, 4.812, 24.322], [7.708, 9.599, 16.71], [7.894, 2.007, 24.264], [0.894, 10.067, 24.313], [4.528, 8.474, 20.388], [5.182, 6.875, 15.134], [3.534, 4.422, 16.003], [9.642, 9.743, 22.5], [7.891, 10.065, 24.315], [4.392, 7.255, 24.265], [2.644, 5.962, 23.891], [9.639, 1.965, 22.304], [2.644, 0.712, 23.892], [0.889, 7.257, 24.258], [7.931, 10.907, 20.372], [0.888, 2.008, 24.262], [9.596, 1.609, 20.17], [9.822, 7.0, 20.209], [4.279, 0.748, 20.186], [6.142, 0.713, 23.891], [2.645, 4.493, 22.5], [7.89, 3.377, 22.789], [7.965, 8.13, 20.634], [6.138, 4.494, 22.502], [2.644, 1.966, 22.309], [4.393, 10.064, 24.318], [0.605, 4.303, 18.938], [6.137, 7.216, 22.309], [7.009, 1.809, 14.705], [6.14, 9.744, 22.499], [0.833, 3.137, 20.662], [9.642, 7.215, 22.305], [7.891, 8.628, 22.789], [6.141, 5.962, 23.893], [6.455, 0.646, 16.519], [7.867, 2.942, 20.596], [0.888, 9.643, 19.004], [3.701, 5.684, 18.524], [8.058, 9.448, 18.705], [0.895, 4.815, 24.315], [2.643, 7.216, 22.308], [4.396, 2.006, 24.267], [9.237, 5.321, 19.372], [7.893, 7.254, 24.259], [2.536, 1.839, 20.096], [6.14, 7.204, 20.165], [9.643, 4.491, 22.5], [4.392, 8.626, 22.79], [0.894, 3.377, 22.788], [9.643, 5.963, 23.888], [2.586, 8.43, 18.663], [4.168, 9.892, 18.443], [4.807, 9.079, 16.806], [4.391, 3.376, 22.792], [6.141, 1.968, 22.307], [4.814, 4.549, 19.651], [2.609, 7.164, 16.082], [0.487, 6.926, 14.944], [8.335, 3.65, 15.316], [0.003, 6.379, 12.845], [7.549, 2.288, 17.181], [2.389, 5.974, 13.527], [0.888, 2.742, 15.126], [2.825, 5.681, 16.959], [7.492, 5.035, 17.108], [2.357, 0.481, 18.367], [2.813, 2.159, 16.325], [9.201, 5.752, 15.491], [7.202, 7.0, 15.944], [2.249, 10.6, 15.444], [6.239, 10.548, 18.665], [4.453, 2.487, 14.447], [4.564, 4.932, 13.889], [7.824, 7.266, 13.672], [4.582, 1.16, 17.167], [9.664, 2.94, 18.581], [3.875, 8.673, 14.698], [9.719, 10.728, 18.6], [4.399, 5.944, 20.764]]}, "run_times": ["melt and quench of 2 cells with the learned potential PET-MAD, 64 runs (168 atoms): 3,576 to 6,918 s each on 4 vCPUs (AMD EPYC, Intel Xeon).", "r²SCAN relaxation, 127 runs (168 atoms): 183 to 1,219 s each on 16 vCPUs (AMD EPYC, Intel Xeon).", "HSE06 single point, 4 runs (168 atoms): 518 to 1,259 s each on 16 vCPUs (AMD EPYC, Intel Xeon)."]}